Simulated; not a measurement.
{"material": "amorphous Si₄₅Al₄₁Zr₁₄ oxide", "nominal_atomic_percent": {"Al": 14.67, "O": 64.22, "Si": 16.1, "Zr": 5.01}, "how_its_cells_were_made": "The learned potential PET-MAD-S 1.6 cooled 6 melts of about 100 atoms (starting temperature 4100 to 4400 K) at 90 to 96 K/ps, with its pressure corrected to DFT's, to 45% of their starting temperature, and then to 300 K in a few ps. VASP, in r²SCAN+rVV10 without spin, then relaxed each glass's atoms and volume at 0 K. Springs kept the hot anions from pairing. So fast a quench leaves more disorder than a real glass has, and the composition may really crystallise or unmix.", "cell": "Number 3 of 6. One cell's values scatter about the glass's.", "atoms_in_the_cell": {"Al": 16, "O": 66, "Si": 16, "Zr": 5}, "structure": {"method": "A learned potential's quench, last relaxed in r²SCAN+rVV10 by our DFT code.", "cubic_cell_side_angstrom": 10.888, "positions_angstrom": {"Al": [[7.49, 2.68, 6.6], [0.56, 8.9, 1.72], [5.77, 1.8, 2.01], [8.42, 7.52, 1.72], [3.54, 5.0, 3.32], [7.58, 6.47, 4.31], [5.32, 2.71, 9.55], [10.47, 6.13, 2.71], [9.02, 0.71, 5.37], [3.71, 4.24, 6.09], [4.04, 0.04, 3.17], [10.14, 3.84, 0.14], [2.43, 8.25, 3.57], [4.47, 9.18, 5.26], [5.92, 7.55, 10.79], [3.9, 10.55, 8.51]], "O": [[9.05, 8.8, 10.02], [2.46, 1.35, 0.1], [2.49, 7.69, 8.7], [4.74, 7.84, 1.16], [7.67, 0.08, 9.06], [6.71, 0.53, 2.75], [6.56, 6.47, 7.86], [8.49, 4.18, 0.65], [3.68, 3.33, 9.55], [3.47, 9.83, 10.19], [8.65, 0.32, 1.03], [2.35, 6.02, 0.46], [10.84, 3.64, 6.67], [8.01, 7.33, 5.72], [0.77, 8.62, 10.67], [6.43, 9.02, 10.13], [7.63, 0.74, 6.49], [10.59, 0.03, 9.99], [7.69, 8.8, 7.76], [7.28, 4.83, 4.83], [8.31, 3.89, 7.48], [5.02, 5.39, 2.04], [6.26, 7.22, 3.43], [10.56, 4.85, 4.5], [9.78, 1.81, 8.06], [2.4, 10.39, 7.62], [4.61, 0.96, 9.64], [2.41, 0.46, 3.54], [4.13, 9.2, 3.5], [10.41, 2.21, 0.64], [1.05, 6.62, 3.65], [8.72, 6.28, 3.0], [10.19, 4.19, 9.32], [3.71, 2.48, 6.06], [2.49, 4.1, 2.31], [1.57, 2.01, 8.62], [10.66, 0.24, 5.88], [4.78, 6.7, 9.73], [2.81, 8.5, 5.47], [1.41, 3.69, 10.73], [4.57, 1.85, 3.44], [2.26, 8.45, 1.73], [10.22, 7.61, 1.67], [0.81, 9.16, 3.59], [9.07, 0.07, 3.73], [5.86, 2.59, 0.41], [6.31, 2.12, 8.04], [0.01, 9.32, 8.12], [0.78, 6.68, 6.33], [4.7, 0.1, 5.14], [7.9, 9.06, 2.24], [2.39, 4.91, 5.09], [0.17, 10.68, 1.65], [6.19, 2.54, 5.28], [6.02, 4.46, 9.56], [5.39, 10.49, 7.63], [8.89, 2.53, 5.28], [0.09, 4.94, 1.45], [6.56, 3.35, 2.7], [4.39, 5.06, 7.44], [7.23, 6.67, 0.64], [4.72, 4.41, 4.51], [3.58, 6.78, 3.4], [5.57, 8.24, 6.15], [4.52, 0.38, 1.45], [0.29, 2.31, 4.21]], "Si": [[6.24, 3.85, 4.2], [7.7, 9.36, 9.27], [4.97, 6.99, 2.53], [10.57, 9.27, 9.71], [5.37, 5.65, 8.58], [0.98, 5.76, 5.04], [6.93, 7.69, 6.84], [10.16, 0.68, 0.6], [1.69, 4.7, 1.07], [2.31, 2.61, 9.91], [6.69, 0.52, 7.85], [3.75, 0.39, 0.04], [4.69, 1.7, 5.08], [8.06, 10.62, 2.45], [9.78, 3.47, 7.97], [10.37, 3.31, 5.14]], "Zr": [[0.43, 0.6, 7.85], [0.57, 0.29, 3.76], [2.85, 7.78, 10.73], [1.65, 8.33, 7.14], [6.67, 4.52, 0.79]]}}, "density": {"method": "The volume that VASP's r²SCAN+rVV10 gave after the learned potential's quench.", "known_error": "It was 4% from the measured density (root mean square) in 45 oxide glasses and dense films.", "g_per_cm3": 3.08}, "thermal_conductivity": {"method": "Calculated by the harmonic theory of Allen and Feldman, in r²SCAN+rVV10 without spin, by our plane-wave PAW DFT code. That relaxed the cell's atoms again at its volume, to 0.003 eV/Å, and found its force constants by perturbation theory, at 500 eV and Γ. They were interpolated to 4×4×4 wavevectors, with the long-ranged forces of the Born charges. A mode's diffusivity sums its couplings to the others by the heat flux, and we gave that sum's delta function a Gaussian's standard deviation of 1.4 meV, which is four spacings of the lower half of the modes. The modes have Bose–Einstein statistics, and the structure is frozen at every temperature. Anharmonicity, the long free paths of sound waves, any electrons' heat and a film's interfaces are left out.", "known_error": "It usually reads low, and it failed its check on films. For about 55 bulk oxide glasses at room temperature, it gave a median 0.8 of the measured value, and 0.65 to 1.1 for eight in ten. About a quarter of those were measured as diffusivities, which we multiplied by our own heat capacities. For 19 oxide and nitride films the median was 0.8 too, but that range was 0.5 to 1.6, and it predicted the changes between one laboratory's films no better than assuming none. In–Zn and In–Ga–Zn oxides read 0.45 to 0.75, and no oxide of Hf or Zr could be checked. Other temperatures are nearly unchecked, and the cold values can be much lower still, as Si₃N₄'s was at 100 K.", "at_300_k_w_per_m_k": 0.95, "along_x_y_and_z_at_300_k_w_per_m_k": [0.932, 0.891, 1.03], "by_temperature_w_per_m_k": {"100 K": 0.434, "150 K": 0.629, "200 K": 0.77, "250 K": 0.873, "300 K": 0.95, "400 K": 1.05, "500 K": 1.11, "600 K": 1.15}}, "dielectric_response": {"method": "Perturbation theory in r²SCAN+rVV10 by our DFT code, on a shifted 2×2×2 mesh, with the ions' part from the harmonic modes at Γ. One soft mode can dominate that part in a cell.", "known_error": "These weren't themselves checked against measurements. In 356 oxide cells both constants were a median 2% above those of a method in VASP, whose static constant erred by about 25% against measured oxides. That one was 1.6 to 1.8 times too high for five of nine films with much La or Zr, and only 0.4 to 0.6 of the four highest measured constants, those of Nb₂O₅, SrTa₂O₆, LaLuO₃ and a bismuth borate.", "electronic_dielectric_constant": 2.74, "static_dielectric_constant": 7.51, "mean_born_charges_e": {"Al": 2.85, "O": -1.82, "Si": 3.25, "Zr": 4.55}}, "run_times": ["r²SCAN+rVV10 relaxation, perturbation theory with a field and Allen–Feldman sums in our DFT code (103 atoms): 532 s on 16 vCPUs (AMD EPYC)."]}